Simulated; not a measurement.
{"formula": "C2H6TeSBr4", "space_group": "P-1", "property": "spin–orbit splittings at the band edges", "method": {"name": "r²SCAN with spin–orbit coupling", "program": "dft", "known_error": "In our tests on 11 semiconductors with no atom heavier than tellurium, r²SCAN's split-off energies were typically 5% under the measured ones (in Carrier and Wei, arXiv:cond-mat/0403409), while its gaps are usually too narrow, and its spin splittings have had only one test against measurement (Sakano et al., arXiv:1205.3005)."}, "notes": ["The bands, and so the gap, were made self-consistent with spin–orbit coupling, with no atom moved.", "The crystal has an inversion, which with time reversal keeps every level twofold, so no band's spins are split.", "Coordinates of k are in the reciprocal axes of the conventional cell.", "The remaining notes are on the crystal's structure and ground state.", "In a crystal of molecules, the gap in r²SCAN+rVV10 was typically 35 to 45% narrower than by G₀W₀ in our tests.", "With spin–orbit coupling a gap in r²SCAN+rVV10 is usually too narrow, so it needn't be nearer the real one than the gap without."], "structure": {"cell": {"a": 7.488, "b": 8.598, "c": 8.973, "alpha": 74.31, "beta": 85.74, "gamma": 67.28}, "sites": [["C", "2i", 0.0495, 0.3213, 0.3943], ["C", "2i", 0.2023, 0.3601, 0.7778], ["H", "2i", 0.0598, 0.6512, 0.5189], ["H", "2i", 0.118, 0.1811, 0.407], ["H", "2i", 0.1031, 0.3023, 0.7569], ["H", "2i", 0.1601, 0.3722, 0.403], ["H", "2i", 0.2828, 0.2836, 0.8867], ["H", "2i", 0.3018, 0.3652, 0.6832], ["Te", "2i", 0.3391, 0.7208, 0.8093], ["S", "2i", 0.0608, 0.5762, 0.7971], ["Br", "2i", 0.0247, 0.9899, 0.7883], ["Br", "2i", 0.3236, 0.6169, 0.1502], ["Br", "2i", 0.3787, 0.7608, 0.5162], ["Br", "2i", 0.4522, 0.0982, 0.1779]], "relaxed_in": "r²SCAN+rVV10", "starting_structure": "a measured one from the Crystallography Open Database"}, "values": {"r²SCAN_gap_without_the_coupling_eV": 2.14, "r²SCAN_gap_with_the_coupling_eV": 1.99, "valence_top_at": "near k = (0.26, −0.19, 0.4)", "conduction_bottom_at": "zone-boundary point k = (0, 0.5, 0.5)", "valence_spin_splitting_meV": 0, "valence_spin_splitting_coefficient_α_eV_Å": 0, "conduction_spin_splitting_meV": 0, "conduction_spin_splitting_coefficient_α_eV_Å": 0}, "ground_state": {"method": "r²SCAN+rVV10", "program": "dft", "energy_above_hull_meV_per_atom": 2, "magnetic_order": "none"}, "notes_on_the_results": {"notes": ["Without the coupling, neither edge is a threefold level that lies clear of the other bands, so no split-off energy is given."]}, "run_times": {"this_property": ["r²SCAN single point (28 atoms, 3×3×3 k-mesh): 3 s on one H100 GPU.", "r²SCAN single point (28 atoms, 90 k-points): 17 s on 16 vCPUs (Intel Xeon).", "r²SCAN single point with band energies, 2 runs (28 atoms, 3×3×3 k-mesh): 13 s (bands at 86 k-points) and 15 s (bands at 67 k-points) on 16 vCPUs.", "r²SCAN single point with band energies (28 atoms, 3×3×3 k-mesh, bands at 30 k-points): 16 s on 4 vCPUs (Intel Xeon 6975P-C).", "r²SCAN+SOC single point with band energies (28 atoms, 3×3×3 k-mesh, with a search for the band edges over many further k-points): 27 s on 16 vCPUs (Intel Xeon).", "Together these used 20 vCPU-minutes and 3 s of an H100."]}}